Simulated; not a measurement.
{"material": "amorphous C₄₈B₂₆N₂₆ at 3.254 g/cm³", "family": "covalent amorphous films", "design": {"base": "C", "second": "B", "second_percent": 26, "third": "N", "third_percent": 26, "fourth": null, "fourth_percent": 0, "packing": 91}, "nominal_atomic_percent": {"B": 26.0, "C": 48.0, "N": 26.0}, "method": "One cell of this glass, which learned potentials quenched from the melt and DFT then relaxed. One cell's values scatter about the glass's. Springs hindered gas molecules from forming while it was hot, and where there is Si they also hinder any O from bonding to C or H. The density is an input. So fast a quench leaves far more dangling bonds than a real film has, and the composition may really crystallise or unmix. VASP then calculated the cells in r²SCAN+rVV10 at one k-point, without spin. A cell counts as relaxed if no force is over 0.15 eV/Å. A learned potential proposes how the ions follow a strain or a field, and directions in which it slides are pinned. That can leave one cell's modulus a fifth too high. The moduli are Voigt's averages, an upper bound. Neighbours are counted within 0.4 Å of the sum of their covalent radii but not across four-membered rings, and their means are over the atoms other than hydrogen. The mean bond length averages each kind of bond's median, and leaves out bonds to hydrogen. The formation energy is from the elements' crystals and molecules, whose runs had their own cutoff and k-meshes, with no correction. The electrons' responses are plain r²SCAN's. The spectrum is of independent electrons on a finer mesh, with the empty bands raised by HSE06's shift. The index is at 633 nm, from ε∞ in a finite field, with that spectrum's dispersion. A defect's absorption can pull a cell's index below √ε∞.", "check_against_measurements": {"summary": "Against measurements on deposited films, at their measured densities, this method's mean error, and its root-mean-square error in a change, were: Young's modulus 15% high and 31% (9 cases, and 4 with no value); index 31% high and 76% (10 cases, and 7 with no value); dielectric constant κ 4% low and 23% (13 cases, and 1 with no value). Over amorphous materials of all sorts, they were 1% high and 2% for 50 bond lengths, and 1% high and 13% for 53 coordination numbers. The index did no better than predicting no change. No formation energy or thermal conductivity was compared.", "properties": {"Young's modulus": {"bar": "missed, with an error in a change of 31%, against a bar of 22% and 143% for predicting no change", "least_change_taken_as_resolved": "37%"}, "dielectric constant κ": {"bar": "missed, with an error in a change of 23%, against a bar of 15% and 40% for predicting no change", "least_change_taken_as_resolved": "27%"}, "mean bond length": {"bar": "missed, with an error in a change of 2.7% among films, against a bar of 2% and 22% for predicting no change", "least_change_taken_as_resolved": "4%"}, "mean coordination number": {"bar": "missed, with an error in a change of 13% (15% among films), against a bar of 10% and 69% for predicting no change", "least_change_taken_as_resolved": "17%"}}, "failed": {"refractive index": "an error in a change of 76%, against a bar of 3.5% and 18% for predicting no change"}}, "atoms_in_the_cell": {"B": 26, "C": 48, "N": 26}, "density_g_per_cm3": 3.254, "youngs_modulus_gpa": 636.866, "mean_coordination": 3.74, "mean_bond_length_angstrom": 1.525, "formation_energy_ev_per_atom": 0.104, "pressure_gpa": 19.308, "bulk_modulus_gpa": 368.886, "shear_modulus_gpa": 262.678, "hse06_gap_between_levels_at_gamma_ev": 0.317, "failures": ["It gave no response to a field. Its ε∞ was very uneven or far too large, as a level in the gap can make it, and is left out."], "structure_from_the_learned_potential": {"cubic_cell_side_angstrom": 8.543, "positions_angstrom": {"B": [[0.492, 4.171, 7.645], [3.675, 2.499, 5.514], [3.24, 5.151, 1.19], [8.318, 7.444, 0.715], [6.1, 7.442, 8.151], [8.46, 7.133, 3.258], [4.479, 4.458, 2.188], [2.299, 2.876, 3.559], [4.417, 5.956, 7.608], [7.25, 2.389, 6.925], [4.486, 8.473, 2.222], [3.435, 4.564, 5.805], [3.582, 3.401, 7.988], [7.001, 0.303, 1.707], [3.695, 2.218, 1.568], [0.24, 0.531, 7.382], [4.686, 1.053, 8.272], [0.591, 1.01, 2.538], [6.151, 7.753, 3.958], [2.111, 5.608, 7.661], [2.422, 0.482, 1.103], [2.056, 8.003, 3.951], [5.145, 6.17, 1.713], [6.146, 1.587, 4.666], [6.586, 8.507, 6.437], [8.264, 0.281, 4.677]], "C": [[2.911, 6.645, 1.618], [0.42, 7.558, 7.72], [7.286, 5.302, 1.49], [4.037, 7.546, 6.899], [0.427, 4.449, 3.025], [4.948, 5.135, 6.347], [5.66, 2.682, 6.775], [5.448, 1.337, 3.337], [7.863, 2.703, 1.038], [8.122, 6.59, 6.969], [7.86, 3.18, 5.575], [1.381, 1.669, 7.527], [7.003, 6.525, 3.553], [0.647, 4.601, 4.597], [6.71, 5.42, 4.658], [3.342, 0.179, 4.66], [5.914, 2.444, 2.405], [7.437, 2.5, 4.314], [4.124, 7.759, 5.438], [1.827, 7.15, 7.905], [0.149, 5.862, 1.123], [0.677, 5.883, 2.5], [6.761, 3.389, 3.231], [7.872, 4.729, 5.408], [1.086, 4.921, 0.32], [2.608, 1.279, 5.419], [5.895, 4.322, 4.013], [2.315, 0.813, 6.782], [7.721, 3.275, 8.192], [0.834, 3.181, 5.481], [2.032, 4.091, 1.225], [5.821, 6.131, 5.623], [4.514, 4.235, 3.711], [1.38, 3.47, 2.394], [2.003, 6.265, 2.681], [1.41, 2.127, 4.649], [2.733, 8.088, 7.237], [0.658, 2.244, 1.551], [4.029, 0.869, 3.456], [8.362, 5.283, 6.685], [6.659, 4.246, 7.979], [1.456, 3.133, 6.83], [5.787, 4.114, 6.909], [6.46, 5.202, 0.31], [3.01, 1.686, 2.896], [1.706, 5.64, 4.9], [1.708, 1.813, 0.47], [2.295, 7.582, 0.65]], "N": [[7.667, 4.057, 2.304], [4.83, 3.132, 1.809], [3.445, 3.729, 4.42], [2.335, 5.565, 6.074], [6.492, 6.122, 2.302], [4.778, 2.399, 7.894], [6.801, 7.021, 6.708], [5.207, 8.467, 7.414], [6.977, 7.984, 0.538], [2.435, 6.306, 3.935], [0.646, 7.775, 4.479], [8.385, 8.3, 2.146], [3.446, 5.024, 8.239], [2.985, 3.343, 6.633], [5.468, 6.183, 0.16], [2.708, 2.919, 0.601], [5.119, 2.157, 5.609], [0.106, 1.546, 4.012], [4.024, 0.834, 1.016], [7.549, 0.939, 6.957], [6.828, 1.83, 1.484], [6.79, 0.174, 4.957], [2.031, 0.583, 2.649], [4.142, 7.095, 2.132], [5.093, 7.107, 4.863], [5.904, 0.085, 2.739]]}}, "structure_relaxed_by_dft": {"cubic_cell_side_angstrom": 8.543, "positions_angstrom": {"B": [[0.513, 4.162, 7.652], [3.682, 2.439, 5.549], [3.222, 5.207, 1.153], [8.291, 7.445, 0.752], [6.092, 7.46, 8.132], [8.444, 7.105, 3.244], [4.456, 4.581, 2.177], [2.289, 2.84, 3.581], [4.416, 5.964, 7.583], [7.256, 2.395, 6.928], [4.478, 8.509, 2.241], [3.463, 4.565, 5.779], [3.586, 3.4, 7.997], [6.992, 0.316, 1.698], [3.671, 2.236, 1.613], [0.233, 0.526, 7.352], [4.705, 1.075, 8.309], [0.587, 0.997, 2.534], [6.145, 7.727, 3.944], [2.08, 5.594, 7.657], [2.397, 0.522, 1.11], [2.069, 7.989, 3.914], [5.137, 6.245, 1.667], [6.16, 1.558, 4.682], [6.574, 8.513, 6.423], [8.277, 0.235, 4.698]], "C": [[2.931, 6.744, 1.528], [0.386, 7.55, 7.633], [7.267, 5.279, 1.484], [4.04, 7.535, 6.95], [0.434, 4.448, 3.006], [4.958, 5.133, 6.329], [5.657, 2.675, 6.8], [5.451, 1.319, 3.369], [7.861, 2.773, 1.096], [8.101, 6.601, 6.924], [7.872, 3.159, 5.597], [1.408, 1.704, 7.548], [6.987, 6.493, 3.551], [0.64, 4.572, 4.583], [6.702, 5.405, 4.656], [3.313, 0.149, 4.685], [5.926, 2.427, 2.453], [7.455, 2.462, 4.339], [4.09, 7.735, 5.468], [1.747, 7.097, 7.852], [0.116, 5.865, 1.111], [0.673, 5.878, 2.472], [6.785, 3.357, 3.266], [7.868, 4.71, 5.409], [1.092, 4.925, 0.318], [2.558, 1.197, 5.478], [5.915, 4.267, 4.044], [2.309, 0.802, 6.869], [7.747, 3.288, 8.184], [0.844, 3.176, 5.474], [2.045, 4.11, 1.238], [5.832, 6.144, 5.648], [4.506, 4.142, 3.648], [1.396, 3.471, 2.412], [2.015, 6.3, 2.58], [1.413, 2.097, 4.679], [2.807, 8.082, 7.476], [0.657, 2.269, 1.573], [4.019, 0.853, 3.483], [8.372, 5.278, 6.667], [6.707, 4.278, 7.925], [1.478, 3.142, 6.824], [5.79, 4.11, 6.882], [6.464, 5.203, 0.272], [2.992, 1.682, 2.91], [1.74, 5.606, 4.823], [1.69, 1.843, 0.493], [2.382, 7.682, 0.457]], "N": [[7.671, 4.022, 2.27], [4.792, 3.184, 1.983], [3.453, 3.645, 4.392], [2.354, 5.579, 6.009], [6.446, 6.066, 2.296], [4.784, 2.42, 7.926], [6.77, 7.005, 6.684], [5.208, 8.48, 7.421], [6.969, 7.965, 0.524], [2.48, 6.277, 3.844], [0.655, 7.722, 4.451], [8.378, 8.294, 2.133], [3.44, 5.058, 8.217], [3.006, 3.344, 6.627], [5.472, 6.166, 0.149], [2.714, 2.945, 0.614], [5.12, 2.141, 5.624], [0.115, 1.51, 4.042], [4.032, 0.879, 1.036], [7.549, 0.941, 6.951], [6.806, 1.854, 1.482], [6.794, 0.142, 4.95], [2.018, 0.547, 2.637], [4.148, 7.14, 2.097], [5.066, 7.101, 4.876], [5.913, 0.075, 2.734]]}}, "run_times": ["melt and quenches on learned NEPs in LAMMPS, and an anneal on PET-MAD-S 1.6, 6 runs (100 atoms): 7,917 to 11,044 s each on 4 vCPUs (AMD EPYC).", "r²SCAN+rVV10 relaxation in VASP, 6 runs (100 atoms): 300 to 1,656 s each on 16 vCPUs (AMD EPYC, Intel Xeon).", "r²SCAN response to a field in VASP, 4 runs (100 atoms): 526 to 1,107 s each on 16 vCPUs (AMD EPYC).", "r²SCAN+rVV10 force constants in VASP, 2 runs (100 atoms): 697 to 781 s each on 16 vCPUs (AMD EPYC).", "r²SCAN+rVV10 elastic constants in VASP, 5 runs (100 atoms): 429 to 1,327 s each on 16 vCPUs (AMD EPYC, Intel Xeon).", "HSE06 levels in VASP, 4 runs (100 atoms): 40 to 257 s each on 16 vCPUs (AMD EPYC, Intel Xeon).", "r²SCAN optical spectrum in VASP, 4 runs (100 atoms): 152 to 422 s each on 16 vCPUs (AMD EPYC).", "r²SCAN+rVV10 force constants in VASP, with no result, 2 runs: 364 to 405 s each on 16 vCPUs (AMD EPYC).", "r²SCAN+rVV10 elastic constants in VASP, with no result: 393 s on 16 vCPUs (AMD EPYC)."]}